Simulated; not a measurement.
{"formula": "La2Ta3O8S2", "space_group": "Pnnm", "property": "point defect", "of": {"defect": "N on O's site", "site": ["O", "4g", 0.1332, 0.554, 0]}, "method": {"name": "r²SCAN supercell at one k-point, searched from several starting structures in PBEsol, relaxed in VASP, given its energies by single points in our DFT code, corrected for its size, and set against HSE06's band edges", "program": "VASP 6.6.1 for the supercells' structures, with our DFT code for their energies, our DFT code for the band edges and the permittivity, and pydefect 0.10.1 for the correction", "known_error": "Twenty-four acceptors' levels were 0.26 eV from measured ones on average, and mostly too deep; formation energies were 0.5 eV off for Schottky and Frenkel pairs, nearly all in halides, and a like calculation of neutral oxygen vacancies was 0.8 eV off. All those tests but the oxygen vacancies' had VASP's energies for the supercells, and not our DFT code's. The cells weren't relaxed again in our DFT code, which would usually change the energies only slightly."}, "notes": ["Charges from +1 to −1 were calculated, in a supercell of 120 atoms whose images lie 12.5 Å apart. There, at one mean-value k-point, away from Γ, VASP relaxed eleven defect structures with PBEsol, and then, with r²SCAN, the best at each charge that the defect held. A relaxation stops, often at its first step in the second functional, once it is predicted to gain under 4 meV more in the first or 8 meV in the second, and that gain is counted. One that runs out of steps may have up to 50 meV left. The size correction (after Kumagai and Oba) uses a static permittivity of 17 to 29 by axis. Of three sites it is on the one that is lowest at a charge of −1, by 0.16 and 0.37 eV in PBEsol. Its other charges were started only there, and on another site its levels may differ. Of the five sites that O has, only three were calculated.", "Only the nearest neighbours are listed, so longer bonds may be left out.", "The remaining notes are on the crystal's structure and ground state.", "The gap in r²SCAN is typically 20 to 30% too narrow, by our tests."], "caution": "Some of these results are doubtful; see the notes after them.", "values": {"host_band_gap_eV": 1.8, "stable_charges": [-1], "further_charges_may_be_stable": true, "transition_levels": [], "formation_energy_with_fermi_level_at_valence_band_top_eV": {"-1": 0.99}, "formation_energy_with_fermi_level_in_mid_gap_eV": 0.09, "growth_for_these_energies": {"favours_the_defect": "most", "chemical_potentials_from_elements_at_0_K_eV": {"N": -1.03, "O": -3.71}, "in_equilibrium_with": ["N₂ gas at 1000 K and 1 bar", "solid La₁₀OS₁₄ from the Materials Project", "solid LaTaO₄ from the Materials Project", "solid TaON from the Materials Project"]}}, "structure": {"cell": {"a": 9.893, "b": 11.83, "c": 7.657}, "sites": [["La", "4g", 0.2055, 0.3353, 0], ["La", "4g", 0.2713, 0.8449, 0], ["Ta", "4e", 0, 0, 0.287], ["Ta", "8h", 0.1365, 0.5809, 0.2502], ["O", "4g", 0.1332, 0.554, 0], ["O", "4g", 0.3493, 0.0498, 0], ["O", "8h", 0.0558, 0.3976, 0.2559], ["O", "8h", 0.1969, 0.9756, 0.2656], ["O", "8h", 0.2129, 0.7226, 0.25], ["S", "4g", 0.0195, 0.1327, 0], ["S", "4g", 0.4822, 0.6536, 0]], "relaxed_in": "r²SCAN", "starting_structure": "a calculated one from the Materials Project"}, "ground_state": {"method": "r²SCAN", "program": "our DFT code", "energy_above_hull_meV_per_atom": 0, "magnetic_order": "none"}, "notes_on_the_results": {"notes": ["Aligned by the mean electrostatic potential, HSE06's valence-band top lies 0.32 eV below r²SCAN's, and its conduction-band bottom 0.32 eV above r²SCAN's, whose gap is 1.16 eV with the supercell's settings. These values leave out spin–orbit coupling, which narrows the ground state's gap by 0.02 eV. Unless it is said below, a deep level stays put while those edges move, so its depth changes by that edge's shift.", "The formation energies and levels are from single points in our DFT code with r²SCAN, at the same k-point, on the structures that VASP relaxed: the perfect cell's and the defect's at charges of +1, 0 and −1, and also as the trapped hole distorts it. The elements' energies are our DFT code's too, as the chemical potentials are. The structures, the spins, the orbitals that decide which states count and the relaxation that follows a capture are VASP's. So are r²SCAN's own gap and band edges above, and the energy by which the perfect crystal traps a carrier, which therefore compares only roughly with the energies here.", "It isn't known whether the defect can turn positive.", "At a charge of −1, it has 2 Ta at 1.90 Å, where O had 2 Ta at 1.94 Å. At a charge of 0 the defect has the localised hole. It is shared by two Ta that were already bonded, and hold 40% of its orbital each. Their bond lengthens from 3.28 to 3.58 Å. The first Ta's 2 bonds to O, of 1.97 Å, shorten by 0.01 Å, and its 4 bonds to S, of 2.45 to 2.72 Å, change by between −0.12 and +0.05 Å.", "The following capture's numbers are only for information, and aren't settled, since the energy of one of its two charges isn't. At a charge of 0 the defect can capture an electron from the conduction-band bottom, which frees 1.14 eV. The atoms then move, by 3.3 amu^½ Å in mass-weighted distance, and give 0.50 eV to phonons, so the emission peaks at 0.64 eV. Of that relaxation, 0.18 eV is the correction for the cell's size, mostly for the ions' polarisation beyond it. The motion and its forces are only those within the cell. By the forces that set off that motion, the phonons' mean energy is 38 meV, and so the Huang–Rhys factor is 13. That makes the band 0.32 eV wide at half its height in the cold, and 0.41 eV at 300 K. The two states' parabolas cross 0.21 eV up, which is the classical barrier to capture without light. Any error in HSE06's gap passes into these energies.", "A hole traps itself beside it by 0.66 eV, and in the perfect crystal by at least 0.54 eV, both by VASP, so the defect hardly binds it, and the energy and levels at a charge of 0 aren't counted.", "These numbers aren't settled, and are only for information. With the Fermi level at the valence-band top, the formation energy came out at 0.65 eV at a charge of +1 and 0.33 eV at 0. A localised carrier's energy is from an orbital of the distorted cell without it, and moves with its band edge from r²SCAN to HSE06. Counted from the valence-band top, the runs put the level (0/−1) at 0.66 eV.", "N₂ and O₂ are taken as no richer than at 1000 K and 1 bar, and all else is at 0 K. With the Fermi level less than 0.81 eV below the conduction-band bottom its energy is below zero, so it would form until it had pushed the Fermi level back."]}, "run_times": {"this_property": ["Our DFT code, r²SCAN single point (60 atoms, 12 k-points): 35 s on 4 vCPUs (AMD EPYC).", "Our DFT code, HSE06 single point with band energies (60 atoms, 12 k-points, bands at 2 k-points): 12 min on 32 vCPUs (AMD EPYC).", "Our DFT code, r²SCAN single point with band energies (60 atoms, 24 k-points, bands at 4 k-points): 19 s on 16 vCPUs (AMD EPYC).", "Our DFT code, r²SCAN DFPT Γ-point phonons, permittivity and Born charges with their ground state (60 atoms, 24 k-points, further k-points of its own for the field's response): 13 min on 16 vCPUs (Intel Xeon).", "pydefect, finite-size charge corrections, 23 runs: 2 to 5 s each on 4 vCPUs, summing to 70 s.", "Our DFT code, r²SCAN single point, 5 runs (120 atoms, 1 k-point): from 83 s to 5.0 min (spin-polarised) on 4 vCPUs (Intel Xeon), summing to 13 min.", "Our DFT code, r²SCAN single point with band energies (60 atoms, 24 k-points, bands at 12 k-points): 74 s on 4 vCPUs (Intel Xeon).", "Its runs, timed or not, include those on the perfect crystal, and any on an element, but not those behind its hull of competing phases."]}}